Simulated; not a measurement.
{"formula": "CrTi5N6", "space_group": "C2/m", "property": "electric field gradients and quadrupole couplings", "method": {"name": "r²SCAN", "program": "dft", "known_error": "In our tests on 74 crystals, none a known magnet or with a U, 83 quadrupole couplings lay typically 10% from the measured ones, but small ones can be far off, and in four salts with nearly degenerate d orbitals Fe's Mössbauer splittings were mostly 1.6 to 3 times too large."}, "notes": ["The gradients are for atoms at rest. Vzz is the tensor's principal value of largest size. A coupling is the size of eQVzz/h, for the isotope's tabulated quadrupole moment Q (Stone, IAEA, INDC(NDS)-0833, 2021). A site's number counts its element's sites in the structure's order.", "The gradients are those of the magnetic state, whose order, uneven filling of the orbitals or slight distortion can give a site a gradient or an asymmetry that the structure's symmetry forbids. Where it makes a site's atoms differ, the largest is given. An NQR line leaves out the hyperfine field of that order, which would split it.", "The remaining notes are on the crystal's structure and ground state.", "r²SCAN can give a metal moments that are too large, or that the real one lacks, and can choose the wrong order."], "caution": "Some of these results are doubtful; see the notes after them.", "values": {"sites": {"Cr": {"Vzz_1e21_V_per_m2": -0.26, "asymmetry": 0.7, "isotope": "53Cr", "quadrupole_coupling_size_MHz": 0.959, "highest_NQR_line_MHz": 0.517}, "Ti1": {"Vzz_1e21_V_per_m2": 0.81, "asymmetry": 0.97, "isotope": "49Ti", "quadrupole_coupling_size_MHz": 4.84, "highest_NQR_line_MHz": 0.932}, "Ti2": {"Vzz_1e21_V_per_m2": 0.4, "asymmetry": 0.38, "isotope": "49Ti", "quadrupole_coupling_size_MHz": 2.42, "highest_NQR_line_MHz": 0.51}, "Ti3": {"Vzz_1e21_V_per_m2": -0.5, "asymmetry": 0.34, "isotope": "49Ti", "quadrupole_coupling_size_MHz": 2.96, "highest_NQR_line_MHz": 0.627}, "N1": {"Vzz_1e21_V_per_m2": 1.37, "asymmetry": 0.25, "Vzz_axis": "along its bonds to Cr and Ti", "isotope": "14N", "quadrupole_coupling_size_MHz": 0.676, "highest_NQR_line_MHz": 0.549}, "N2": {"Vzz_1e21_V_per_m2": 1.26, "asymmetry": 0.1, "Vzz_axis": "along its bonds to Cr and Ti", "isotope": "14N", "quadrupole_coupling_size_MHz": 0.624, "highest_NQR_line_MHz": 0.483}}}, "structure": {"cell": {"a": 5.167, "b": 8.958, "c": 5.165, "beta": 109.56}, "sites": [["Cr", "2a", 0, 0, 0], ["Ti", "2d", 0, 0.5, 0.5], ["Ti", "4g", 0, 0.3336, 0], ["Ti", "4h", 0, 0.1625, 0.5], ["N", "4i", 0.2457, 0, 0.7545], ["N", "8j", 0.247, 0.1643, 0.2491]], "relaxed_in": "r²SCAN", "starting_structure": "a calculated one from the Alexandria database"}, "ground_state": {"method": "r²SCAN", "program": "dft", "energy_above_hull_meV_per_atom": 26, "magnetic_order": "antiferromagnetic"}, "notes_on_the_results": {"notes": ["By Löwdin's projections, N1's p orbital along the axis of Vzz holds 1.41 electrons, and the two across it 1.45 each on average; N2's p orbital along the axis of Vzz holds 1.42 electrons, and the two across it 1.45 each on average. These counts move charge from anions to cations, so they compare only between sites with like neighbours, and to about 0.03 electron. In our tests an imbalance of under 0.2 electron followed the gradient poorly.", "At Cr, Ti1, Ti2 and Ti3, a coarser mesh of k-points may change the gradient by up to a quarter, or by 0.04 × 10²¹ V/m² where it is small.", "Where the asymmetry is near 1, Vzz's sign and axis say little."]}, "run_times": {"this_property": ["r²SCAN single point with electric field gradients, 2 runs (24 atoms, spin-polarised): 50 s (448 k-points) and 1.9 min (972 k-points) on 16 vCPUs (AMD EPYC).", "r²SCAN single point (24 atoms, 448 k-points, spin-polarised): 61 s on 16 vCPUs (AMD EPYC).", "Together these used 59 vCPU-minutes."]}}